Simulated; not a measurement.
{"formula": "MoO2", "space_group": "P4_2/mnm", "property": "magnetic ordering temperature, exchange couplings and magnons", "method": {"name": "r²SCAN linear response, with a classical Monte Carlo", "program": "The DFT code and UppASD 6.0.2"}, "notes": ["These values belong to the calculated collinear order, which may well not be the real one, and another order would have others.", "The spins are turned slightly, with all the electrons free to relax, and the energy is mapped on E = −Σ J e·e over pairs of unit vectors, so a positive J favours parallel spins.", "The response leaves out the U with which the crystal was relaxed.", "The Curie–Weiss temperature is much rougher than an ordering temperature, and can have the wrong sign where couplings compete.", "A coupling's neighbours are the number of such pairs that an atom of its first site has, on average.", "The remaining notes are on the crystal's structure and ground state.", "r²SCAN+U can choose the wrong magnetic order, or give one to a crystal that really has none."], "caution": "Some of these results are doubtful; see the notes after them.", "values": {"curie_temperature_K": 486, "mean_field_temperature_K": 756, "curie_weiss_temperature_K": 756, "model_keeps_the_order": true, "magnon_bandwidth_meV": 384, "mean_spins_with_what_they_induce_μB": {"Mo": 2.0}, "chief_couplings": [{"pair": "Mo–Mo", "distance_Å": 3.2, "neighbours": 2, "J_meV": 15.3}, {"pair": "Mo–Mo", "distance_Å": 3.66, "neighbours": 8, "J_meV": 25.8}, {"pair": "Mo–Mo", "distance_Å": 5.82, "neighbours": 8, "J_meV": -0.9}, {"pair": "Mo–Mo", "distance_Å": 6.4, "neighbours": 2, "J_meV": -1.4}, {"pair": "Mo–Mo", "distance_Å": 6.58, "neighbours": 2, "J_meV": -6.7}, {"pair": "Mo–Mo", "distance_Å": 6.58, "neighbours": 2, "J_meV": -3.0}, {"pair": "Mo–Mo", "distance_Å": 7.32, "neighbours": 4, "J_meV": -1.6}, {"pair": "Mo–Mo", "distance_Å": 7.32, "neighbours": 4, "J_meV": -0.3}]}, "structure": {"cell": {"a": 4.655, "c": 3.201}, "sites": [["Mo", "2a", 0, 0, 0], ["O", "4f", 0.3033, 0.3033, 0]], "relaxed_in": "r²SCAN+U (U = 2.7 eV on Mo)", "starting_structure": "a calculated one from the Materials Project"}, "ground_state": {"method": "r²SCAN+U", "program": "dft", "energy_above_hull_meV_per_atom": 0, "magnetic_order": "ferromagnetic"}, "notes_on_the_results": {"notes": ["An oxide or a halide without a gap is often a false metal, whose couplings can be far from the real crystal's.", "In this calculation it is a metal.", "All of one atom's couplings add up to: Mo +195 meV. The model fades them out between 12 and 24 Å, and each sum is of the faded ones, though the chief couplings are given whole.", "In the model this order is stable against every small turn, so no spiral, canting or other order lies lower.", "The magnons are from linear spin-wave theory without anisotropy, and the stiffness D of ħω = Dq² is 140 meV Å², the geometric mean of three principal values that run from 130 to 170. That is an exchange stiffness A of 3.2 pJ/m. But the long waves depend too much on distant couplings for that to be given as a value. The higher magnons would be broadened by the electrons' spin flips.", "The response is on a k-mesh of 756 points, with a smearing of 0.1 eV.", "A metal's distant couplings converge slowly. In our test on 142 metals of up to 16 atoms, by the force theorem, a k-mesh 1.5 times as fine, with the couplings faded out by 36 Å, changed the mean-field temperature by a median 1%. It changed those stiffnesses and magnon speeds that we would give as values by a median 3%, and one in ten by over 14%, and it reversed the order's stability against small turns in 9 of the metals.", "The remaining notes are on the crystal's structure and ground state.", "The crystal's relaxation moved far from the starting structure.", "The crystal's relaxation began in space group P2_1/c with 12 atoms in the primitive cell, and ended within 0.03 Å of the higher symmetry of space group P4_2/mnm.", "One compound that might be among its lowest competing phases, Mo₄O₁₁ (from the Materials Project, space group Pna2_1, with 60 atoms in its primitive cell), went uncalculated, so the energy above the hull may be too low.", "Learned potentials relaxed some other structures of this formula and put them higher, and DFT didn't calculate them, so one may still be lower.", "The crystal comes out as a metal with its U, which suits insulators: a U favours moments, and an order of charges or orbitals that would open a gap can be missed.", "A U works against bonds between atoms of Mo or W, and favours moments in their place: in our tests with r²SCAN, it removed the pairs of MoO₂'s measured structure, and took the real La₂Mo₂O₇ from 9 to 67 meV per atom above the hull. Here such atoms have moments and lie near enough to bond, so those moments, the structure and any gap may be false, and the crystal may seem more stable than it is."]}, "run_times": {"this_property": ["r²SCAN single point (12 atoms, 96 k-points, spin-polarised, light settings): 16 s on 4 vCPUs (Intel Xeon).", "r²SCAN single point with exchange couplings (12 atoms, 756 k-points, spin-polarised): 5.7 min on 8 vCPUs (Intel Xeon).", "UppASD, classical Heisenberg Monte Carlo temperature scan with the model's ground state and spin waves (4 spins and 3,308 couplings per cell, supercells of some thousands of spins): 7.5 min on 2 vCPUs (AMD EPYC).", "Together these used 62 vCPU-minutes."]}}